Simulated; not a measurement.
{"title": "SiCl₄(g) + H* → SiCl₃* + HCl(g), at a surface Ge atom next to Ge on H-covered Si(001)-2×1", "sort": "exchange with a surface group", "process": "epitaxy on Si from the vapour, or its doping, pretreatment or contamination", "equation": "SiCl₄(g) + H* → SiCl₃* + HCl(g)", "surface": "H-covered Si(001)-2×1: rows of dimers, eight to a cell. Each dangling bond bears H. The site is the two atoms of one dimer (Ge and Ge), which each bear H. The step takes place at the first of those two atoms. In the equation, * marks a group on the surface.", "molecules": ["silicon tetrachloride"], "series": [{"series": "exchange with a surface group, as the reaction changes (crystal: Si; face: (001)-2×1; cover of the other sites: H; at a surface Ge atom next to Ge)", "what_changes": "the reaction", "here": "SiCl₄(g) + H* → SiCl₃* + HCl(g)"}, {"series": "exchange with a surface group, as the site's atoms change (reaction: SiCl₄(g) + H* → SiCl₃* + HCl(g); crystal: Si; face: (001)-2×1; cover of the other sites: H)", "what_changes": "the site's atoms", "here": "at a surface Ge atom next to Ge"}], "method": {"slab": "The slab has 7 atomic layers, and was built at the bulk's r²SCAN+rVV10 lattice constants. Its lowest two layers are held, as is the underside's ending of H. The top's reconstruction and cover were chosen, and weren't tested against others. For this record DFT relaxed all but the 64 held atoms of the slab's 160 (Ge₂Si₁₁₀H₄₈), in a periodic cell of 15.37 by 15.37 Å at 90° (2.36 nm²) that is 27.5 Å high.", "dft": "Plane-wave PAW DFT in our DFT code, with a cutoff of 510 eV (around which the plane waves fade out), the single k-point (0.25, 0.25), Gaussian smearing of 0.02 eV and a dipole correction. Each gas is one molecule in a box, at the same cutoff. Structures were converged on r²SCAN+rVV10's own forces, to 0.03 eV/Å unless a doubt says otherwise, by our optimiser, in which a learned potential only chooses the next point. Each energy is then a single point with a search for lower electronic states, magnetic ones included. The values in HSE06-D3(BJ), rev-vdW-DF2, RPBE and ωB97M-V are such single points on r²SCAN+rVV10's structures, and not those methods' own minima or saddles. RPBE has no dispersion term, so can put a state that dispersion binds, as it does a large adsorbed molecule, far too high.", "search": "Paths were searched with the potential PET-MAD (PET-MAD-S 1.6, learned from r²SCAN without spin), with D3(BJ) added. From 1 choice of reacting atoms it relaxed 400 poses with the bonds half made, tried to climb from 53 of them to saddles, and drove the bonds from 78 other starts, and found 1 path. One of the lowest paths was then tried in DFT. A path, or another reaction altogether, may exist.", "zero_point_terms": "They are harmonic, from the vibrations of 11 atoms at and around the reacting bonds, with all the others held. Each is for r²SCAN+rVV10's own states, and needn't suit a method whose value is between others.", "warnings": "The optimiser's points go through the program's interface for dynamics, which can warn of a trajectory's energy whenever the search jumps to an unrelated structure. A real change of electronic state at a given structure shows against its single point, and is then listed as a doubt."}, "known_errors": ["This sort of step hasn't been checked against measurements. Where 17 of our saddles' energies from the gas were set against experiments, mostly for small molecules on silicon and metals, r²SCAN+rVV10 was off by 0.38 eV on average (70% of their mean size), and too low in 16. On the same structures the error was 0.30 eV (55%) in rev-vdW-DF2, 0.28 eV (51%) in RPBE.", "In 94 random steps of this kind, a second search with two to four times the tries found a path more than 0.1 eV lower, or one with no barrier, in 6, where barriers averaged 1.0 eV. Six slower ones hadn't ended, and neither search can find a mechanism that wasn't among its routes.", "On our structures, mostly of non-metals, VASP's single points repeated 133 of r²SCAN+rVV10's barriers to 0.008 eV on average (1% of their mean size), and 159 reaction energies to 0.012 eV (1%). A finer k-mesh moved such values by under 0.01 eV on average (under 1%), and by 0.17 eV at most.", "Energies are electronic ones, extrapolated to no smearing, with no zero-point, thermal or entropy terms and no spin–orbit coupling. They hold for this slab and coverage, and the slab's size wasn't varied for this case."], "reacting_bonds": {"where_the_product's_search_began": "the two bonds swap partners", "bonds_to_form": ["Si161–Ge11", "Cl162–H159"], "bonds_to_break": ["Si161–Cl162", "Ge11–H159"]}, "outcome": "No path for this step was found, so the barrier is unknown. One search ended thus: “It reacted in another way first.” The product is the lowest that a separate search with the potential found, relaxed by DFT.", "values": [{"quantity": "barrier", "definition": "No path was found.", "eV": null}, {"quantity": "adsorption energy", "definition": "The energy of the adsorbed complex less that of the reactants apart. It's negative where the gas binds, before it reacts. Only places near the reacting sites were searched.", "eV": {"r²SCAN+rVV10": -0.28, "HSE06-D3(BJ)": -0.44, "rev-vdW-DF2": -0.28, "RPBE": 0.28, "ωB97M-V": -0.37}, "agreement": "The slab's 4 methods with dispersion agree on the sign, and span 0.16 eV, or 57% of r²SCAN+rVV10's value. RPBE, without dispersion, has the opposite sign to r²SCAN+rVV10.", "zero_point_term_to_add_eV": {"r²SCAN+rVV10": 0.01}}, {"quantity": "reaction energy", "definition": "The energy of the products apart less that of the reactants apart. It's negative where the step releases energy.", "eV": {"r²SCAN+rVV10": 0.32, "HSE06-D3(BJ)": 0.02, "rev-vdW-DF2": 0.19, "RPBE": 0.72, "ωB97M-V": 0.22}, "agreement": "The slab's 4 methods with dispersion agree on the sign, and span 0.30 eV, or 94% of r²SCAN+rVV10's value. RPBE, without dispersion, has the same sign as r²SCAN+rVV10.", "zero_point_term_to_add_eV": {"r²SCAN+rVV10": -0.04}}], "states": {"about": "All of these are r²SCAN+rVV10's, unless a key names another method. An atom's number is its place in the cell, and a bonded neighbour is any atom within about 1.3 times the sum of the covalent radii, which at a saddle can be a mere contact. Energies count from the surface before the step, with any arriving gas far away. Stiff vibrations are the harmonic ones above 1300 cm⁻¹, of the atoms around the reacting bonds alone. Bader's charges are left out where their basins were doubtful, and on a slab with covalent bonds between like atoms, where their signs can mislead. Löwdin's are on another scale, and are too positive by the electrons that their orbitals miss, as their mean shows. A slab's gap and edges are those of the whole thin slab at its k-points, surface states and underside included, so they aren't the material's own. Those points omit Γ, so they can overstate even the slab's gap, and serve only to compare states. Where a molecule has no bound empty level, its LUMO is a state of its box. The dipole is the whole cell's, and is positive where its positive end is on top.", "in_order": [{"state": "the surface before the step", "is": "a minimum", "lengths_Å": {"Ge11–H159": 1.54}, "stiff_vibrations_per_cm": [2061, 2067], "bonded_neighbours_Å": {"Ge11": "H159 1.54, Si23 2.39, Si27 2.39, Ge12 2.49", "H159": "Ge11 1.54"}, "loewdin_charges_e": {"Ge11": 0.05, "H159": -0.01, "mean of all atoms": 0.04}, "gap_eV": {"r²SCAN+rVV10": 1.99, "HSE06-D3(BJ)": 2.44}, "band_edges_from_the_vacuum_eV": {"r²SCAN+rVV10": {"highest_filled": -5.37, "lowest_empty": -3.38}, "HSE06-D3(BJ)": {"highest_filled": -5.62, "lowest_empty": -3.17}}, "dipole_e_Å": 0.21}, {"state": "the arriving gas", "is": "a molecule of SiCl₄", "lengths_Å": {"Si161–Cl162": 2.02}, "bonded_neighbours_Å": {"Si161": "Cl162 2.02, Cl163 2.02, Cl164 2.02, Cl165 2.02", "Cl162": "Si161 2.02"}, "loewdin_charges_e": {"Si161": 1.19, "Cl162": -0.2, "mean of all atoms": 0.08}, "homo_lumo_gap_eV": {"r²SCAN+rVV10": 7.08, "HSE06-D3(BJ)": 7.89}}, {"state": "the adsorbed complex", "is": "a minimum off the path, the lowest that was found with the gas whole, which may lie at another site", "energy_eV": -0.28, "lengths_Å": {"Si161–Cl162": 2.03, "Si161–H154": 3.06, "Cl162–H159": 2.99}, "stiff_vibrations_per_cm": [2064, 2106], "bonded_neighbours_Å": {"H154": "Si10 1.49", "H159": "Ge11 1.53", "Si161": "Cl165 2.02, Cl163 2.02, Cl164 2.03, Cl162 2.03", "Cl162": "Si161 2.03"}, "loewdin_charges_e": {"H154": -0.07, "H159": -0.03, "Si161": 1.17, "Cl162": -0.19, "mean of all atoms": 0.04}, "gap_eV": {"r²SCAN+rVV10": 1.99, "HSE06-D3(BJ)": 2.44}, "dipole_e_Å": 0.23}, {"state": "the surface after the step", "is": "a minimum", "lengths_Å": {"Si161–Ge11": 2.37}, "stiff_vibrations_per_cm": [2074], "bonded_neighbours_Å": {"Ge11": "Si161 2.37, Si27 2.39, Si23 2.39, Ge12 2.50", "Si161": "Cl163 2.05, Cl165 2.05, Cl164 2.06, Ge11 2.37"}, "loewdin_charges_e": {"Ge11": -0.11, "Si161": 0.94, "mean of all atoms": 0.04}, "gap_eV": {"r²SCAN+rVV10": 1.99, "HSE06-D3(BJ)": 2.44}, "band_edges_from_the_vacuum_eV": {"r²SCAN+rVV10": {"highest_filled": -5.52, "lowest_empty": -3.53}, "HSE06-D3(BJ)": {"highest_filled": -5.78, "lowest_empty": -3.34}}, "dipole_e_Å": 0.01}, {"state": "the leaving gas", "is": "a molecule of HCl", "lengths_Å": {"Cl162–H159": 1.28}, "stiff_vibrations_per_cm": [2973], "bonded_neighbours_Å": {"H159": "Cl162 1.28", "Cl162": "H159 1.28"}, "loewdin_charges_e": {"H159": 0.28, "Cl162": -0.19, "mean of all atoms": 0.05}, "homo_lumo_gap_eV": {"r²SCAN+rVV10": 7.77, "HSE06-D3(BJ)": 8.29}}]}, "structures": {"about": "Positions in Å of the reacting groups and the atoms that hold them, with the vacuum along +z. The slab is periodic in its plane, so two bonded atoms may be printed a cell apart. The minima and saddles are r²SCAN+rVV10's.", "the surface before the step": "Ge11 8.36 7.69 15.03; Ge12 10.85 7.69 15.03; Si23 7.79 5.74 13.77; Si27 7.79 9.63 13.77; H159 7.81 7.69 16.46", "the surface after the step": "Ge11 8.36 7.69 15.00; Ge12 10.86 7.69 15.03; Si23 7.78 5.73 13.77; Si27 7.79 9.65 13.76; Si161 7.31 7.78 17.13; Cl163 8.66 8.01 18.65; Cl164 6.00 9.36 17.21; Cl165 6.21 6.09 17.50"}, "run_times": ["relaxations with the learned potential PET-MAD and D3(BJ) (160 atoms): 35 s on 8 vCPUs (AMD EPYC).", "search for the step's paths with the learned potential PET-MAD and D3(BJ), 2 runs (165 atoms): 11,181 to 33,032 s each on 16 vCPUs (AMD EPYC).", "r²SCAN+rVV10 relaxation in our DFT code, with the learned potential PET-MAD choosing the steps, 6 runs (160 to 165 atoms): 54 to 312 s each on 16 vCPUs (AMD EPYC, Intel Xeon).", "r²SCAN+rVV10 single point in our DFT code, with a search for lower electronic states, 6 runs (160 to 165 atoms): 128 to 247 s each on 16 vCPUs (AMD EPYC, Intel Xeon).", "r²SCAN+rVV10 relaxation of a molecule in our DFT code, with the learned potential PET-MAD choosing the steps, 2 runs (2 to 5 atoms): 13 to 21 s each on 8 vCPUs (AMD EPYC).", "r²SCAN+rVV10 single point of a molecule in our DFT code, with a search for lower electronic states, 2 runs (2 to 5 atoms): 20 to 24 s each on 8 vCPUs (AMD EPYC).", "r²SCAN+rVV10 search for saddles and their ends in our DFT code, with the learned potential PET-MAD choosing the steps, 2 runs (165 atoms): 1,695 to 2,427 s each on 16 vCPUs (AMD EPYC).", "search for the lowest product with the learned potential PET-MAD and D3(BJ) (165 atoms): 286 s on 16 vCPUs (Intel Xeon).", "rev-vdW-DF2 single point of a molecule in our DFT code, with a search for lower electronic states, 2 runs (2 to 5 atoms): 12 to 18 s each on 8 vCPUs (AMD EPYC).", "RPBE single point of a molecule in our DFT code, with a search for lower electronic states, 2 runs (2 to 5 atoms): 13 to 16 s each on 8 vCPUs (AMD EPYC, Intel Xeon).", "HSE06-D3(BJ) single point of a molecule in our DFT code, with a search for lower electronic states, 2 runs (2 to 5 atoms): 14 to 20 s each on 8 vCPUs (AMD EPYC).", "ωB97M-V single point of a molecule in our DFT code, with a search for lower electronic states, 2 runs (2 to 5 atoms): 49 to 73 s each on 8 vCPUs (AMD EPYC).", "rev-vdW-DF2 single point in our DFT code, with a search for lower electronic states, 4 runs (160 to 165 atoms): 64 to 163 s each on 16 vCPUs (AMD EPYC).", "RPBE single point in our DFT code, with a search for lower electronic states, 4 runs (160 to 165 atoms): 61 to 139 s each on 16 vCPUs (AMD EPYC, Intel Xeon).", "HSE06-D3(BJ) single point in our DFT code, with a search for lower electronic states, 3 runs (160 to 165 atoms): 23 to 25 s each on one H200.", "ωB97M-V single point in our DFT code, with a search for lower electronic states, 3 runs (160 to 165 atoms): 73 to 81 s each on one H200.", "r²SCAN+rVV10 force constants by finite differences in our DFT code, 4 runs (160 to 165 atoms): 383 to 2,086 s each on 16 vCPUs (AMD EPYC, Intel Xeon).", "r²SCAN+rVV10 force constants by finite differences in our DFT code, 2 runs (2 to 5 atoms): 39 to 76 s each on 8 vCPUs (AMD EPYC).", "HSE06-D3(BJ) single point in our DFT code, with a search for lower electronic states (165 atoms): 2,519 s on 16 vCPUs (Intel Xeon).", "a run of our DFT code that needed more memory (165 atoms): 1,233 s on 16 vCPUs (AMD EPYC).", "ωB97M-V single point in our DFT code, with a search for lower electronic states (165 atoms): 2,338 s on 32 vCPUs (Intel Xeon)."]}